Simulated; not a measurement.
{"formula": "Ag2ScAlSe4", "space_group": "Pmn2_1", "property": "electric field gradients and quadrupole couplings", "method": {"name": "r²SCAN+rVV10", "program": "dft", "known_error": "In our tests on 74 crystals, 83 quadrupole couplings of various elements lay typically 10% from the measured ones, and within 25% four times in five, though small ones can be far off."}, "notes": ["The gradients are for atoms at rest. Vzz is the tensor's principal value of largest size. A coupling is the size of eQVzz/h, for the isotope's tabulated quadrupole moment Q (Stone, IAEA, INDC(NDS)-0833, 2021). A site's number counts its element's sites in the structure's order.", "The remaining notes are on the crystal's structure and ground state.", "r²SCAN+rVV10 puts Cu's and Ag's filled d levels too high, so such a compound's gap is typically 0.6 to 1.1 eV too narrow, and can close."], "caution": "Some of these results are doubtful; see the notes after them.", "values": {"sites": {"Ag": {"Vzz_1e21_V_per_m2": -4.74, "asymmetry": 0.28}, "Sc": {"Vzz_1e21_V_per_m2": 1.49, "asymmetry": 0.69, "isotope": "45Sc", "quadrupole_coupling_size_MHz": 7.91, "highest_NQR_line_MHz": 1.61}, "Al": {"Vzz_1e21_V_per_m2": 0.38, "asymmetry": 0.67, "Vzz_axis": "at 69° to its shortest bond (to Se)", "isotope": "27Al", "quadrupole_coupling_size_MHz": 1.34, "highest_NQR_line_MHz": 0.375}, "Se1": {"Vzz_1e21_V_per_m2": 8.49, "asymmetry": 0.32}, "Se2": {"Vzz_1e21_V_per_m2": 11.2, "asymmetry": 0.44}, "Se3": {"Vzz_1e21_V_per_m2": -9.03, "asymmetry": 0.92}}}, "structure": {"cell": {"a": 8.208, "b": 7.263, "c": 6.866}, "sites": [["Ag", "4b", 0.2415, 0.1945, 0], ["Sc", "2a", 0, 0.3391, 0.4634], ["Al", "2a", 0, 0.6769, 0.9739], ["Se", "2a", 0, 0.3761, 0.836], ["Se", "2a", 0, 0.6629, 0.3215], ["Se", "4b", 0.2382, 0.8423, 0.876]], "relaxed_in": "r²SCAN+rVV10", "starting_structure": "a calculated one from the Alexandria database"}, "ground_state": {"method": "r²SCAN+rVV10", "program": "dft", "energy_above_hull_meV_per_atom": 101, "magnetic_order": "none"}, "notes_on_the_results": {"notes": ["By Löwdin's projections, Al's p orbital along the axis of Vzz holds 0.55 electrons, and the two across it 0.57 each on average. These counts move charge from anions to cations, so they compare only between sites with like neighbours, and to about 0.03 electron. In our tests an imbalance of under 0.2 electron followed the gradient poorly.", "Where the asymmetry is near 1, Vzz's sign and axis say little."]}, "run_times": {"this_property": ["r²SCAN+rVV10 single point with electric field gradients (16 atoms, 96 k-points): 19 s on 16 vCPUs (AMD EPYC).", "r²SCAN+rVV10 single point (16 atoms, 96 k-points): 24 s on 16 vCPUs (AMD EPYC).", "Together these used 11 vCPU-minutes."]}}